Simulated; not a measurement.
{"title": "The residual resistivity of amorphous Ti60N15O25", "composition, at.%": {"Ti": 60.0, "N": 15.0, "O": 25.0}, "series": ["The residual resistivity of amorphous Ti–N–O with Ti:N about 4:1", "The residual resistivity of amorphous Ti–N–O with about 25 at.% O"], "method": "The Kubo–Greenwood formula, summed by our own script on the levels and velocities of plane-wave PAW DFT in VASP 6.6.1, in r²SCAN, PBEsol and LDA, all on structures that PBEsol relaxed at 520 eV on 2×2×2 k-points. Each method has one self-consistent run on each cell, on 8 other inequivalent k-points, at 400 eV, with a Gaussian smearing of 0.1 eV and the PBE PAW datasets N, O and Ti_pv. The runs have no spin, and no moments were tried. A periodic cell conducts perfectly by itself, so each one's conductivity, as a mean over directions, was summed with an added scattering rate η of 0.1 to 0.5 eV (a Lorentzian's half width), and fitted to 1/(ρ + aη) + cη. The result is the cells' mean ρ, and the extrapolation is our own. The atoms are at rest, so it leaves out phonons, as well as grain boundaries, surfaces, spin–orbit coupling and localisation beyond the cell.", "structures found by": "Three glasses of 140 atoms in a cube were quenched on the learned potential PET-MAD-XS, which has no spin, with every mass set to 40 u. Each random packing was held at 4200 K for 4 ps, cooled to 1260 K at a fixed volume, in 20 ps, and then further at zero pressure. The learned potential PET-MAD relaxed its atoms, and PBEsol then relaxed those and its volume. That is a far faster quench than any real one, and a deposited film may be less dense, differently ordered, partly crystalline or of several phases.", "our tests": "We haven't tested the size of the glass's cell, or the speed of its quench.", "lab check": "This method missed its lab check on glasses. r²SCAN (or PBEsol, for one with moments) was off by a factor of 1.5 on average, where our limit for passing is 1.35, against the measured resistivities of 14 amorphous alloys of transition metals with Si, Al or N. It was too low for 12 of them, and sevenfold too low for the richest in Si. It also put two of Ti with Si in the wrong order, among three pairs that differ only in composition. All were of two elements, only one had N, and none had Cu, Ru, Rh, Ir, B, C, O or two transition metals.", "results": {"r²SCAN": {"the residual resistivity, in µΩ·cm": 259, "the same from each cell alone, µΩ·cm": [239, 275, 263], "the same from η of 0.2 to 0.6 eV, µΩ·cm": 260, "states at the Fermi level, per eV and atom": 0.57}, "PBEsol": {"the residual resistivity, in µΩ·cm": 240, "the same from each cell alone, µΩ·cm": [221, 253, 246], "the same from η of 0.2 to 0.6 eV, µΩ·cm": 239, "states at the Fermi level, per eV and atom": 0.64}, "LDA": {"the residual resistivity, in µΩ·cm": 236, "the same from each cell alone, µΩ·cm": [218, 248, 243], "the same from η of 0.2 to 0.6 eV, µΩ·cm": 235, "states at the Fermi level, per eV and atom": 0.66}}, "the methods' range, as % of their mean": 9, "each element's rough share of the states at the Fermi level within the atoms' spheres, in r²SCAN, %": {"Ti": 95, "N": 2, "O": 3}, "the relaxed cells, in PBEsol": {"density, g/cm³": 4.79, "shortest and typical distance from an atom of the first element to the nearest of the second, Å": {"N–N": [2.55, 2.94], "N–O": [2.41, 2.79], "N–Ti": [1.92, 1.99], "O–O": [2.39, 2.61], "O–Ti": [1.88, 1.98], "Ti–Ti": [2.51, 2.72]}}, "the first cell": {"vectors, Å": [[11.865, 0.0, 0.0], [0.0, 11.865, 0.0], [0.0, 0.0, 11.865]], "atoms, Å": [["N", 10.98, 11.65, 4.63], ["N", 4.59, 8.49, 9.27], ["N", 4.08, 11.04, 2.53], ["N", 10.21, 5.3, 1.94], ["N", 6.59, 5.43, 3.32], ["N", 8.1, 6.63, 5.53], ["N", 9.94, 11.85, 10.39], ["N", 5.61, 11.17, 6.25], ["N", 7.09, 1.55, 3.18], ["N", 8.69, 5.39, 10.16], ["N", 11.06, 6.43, 9.74], ["N", 7.2, 11.01, 9.93], ["N", 5.14, 6.57, 11.66], ["N", 0.89, 1.02, 3.0], ["N", 7.01, 6.95, 8.91], ["N", 7.79, 9.32, 3.56], ["N", 11.54, 11.0, 8.08], ["N", 3.6, 3.94, 11.84], ["N", 2.82, 9.51, 7.75], ["N", 1.28, 4.74, 2.98], ["N", 4.82, 2.21, 6.53], ["O", 9.05, 2.22, 11.71], ["O", 11.82, 1.82, 7.15], ["O", 2.59, 7.73, 11.12], ["O", 8.72, 9.56, 0.12], ["O", 5.46, 9.48, 0.74], ["O", 5.93, 8.31, 5.74], ["O", 1.96, 3.96, 8.43], ["O", 10.88, 0.87, 1.09], ["O", 8.45, 2.03, 5.66], ["O", 10.64, 7.06, 4.98], ["O", 11.81, 3.27, 0.64], ["O", 0.59, 8.61, 6.5], ["O", 4.43, 2.32, 2.35], ["O", 11.38, 7.33, 0.39], ["O", 6.37, 2.97, 0.46], ["O", 10.51, 2.6, 9.42], ["O", 3.11, 0.31, 8.75], ["O", 9.09, 4.05, 7.44], ["O", 5.47, 4.36, 8.87], ["O", 8.27, 11.82, 1.03], ["O", 0.38, 7.18, 2.73], ["O", 2.34, 8.31, 4.17], ["O", 1.66, 6.45, 7.8], ["O", 7.59, 2.82, 9.45], ["O", 11.81, 10.06, 0.03], ["O", 8.33, 10.12, 6.5], ["O", 11.29, 4.58, 5.72], ["O", 1.53, 11.54, 5.84], ["O", 3.06, 6.13, 4.87], ["O", 9.82, 7.78, 7.28], ["O", 4.8, 2.08, 10.14], ["O", 8.46, 6.99, 0.64], ["O", 3.16, 5.75, 9.74], ["O", 2.25, 2.39, 5.33], ["O", 5.66, 0.37, 0.4], ["Ti", 4.13, 2.42, 4.51], ["Ti", 9.97, 3.42, 1.26], ["Ti", 9.84, 9.75, 7.8], ["Ti", 3.14, 5.97, 11.81], ["Ti", 7.46, 4.83, 8.63], ["Ti", 0.31, 8.23, 4.5], ["Ti", 0.67, 4.83, 7.1], ["Ti", 2.83, 0.93, 2.49], ["Ti", 9.75, 5.84, 6.4], ["Ti", 2.71, 7.72, 9.09], ["Ti", 7.95, 11.39, 2.96], ["Ti", 7.19, 6.63, 11.05], ["Ti", 10.9, 4.32, 3.79], ["Ti", 1.12, 5.45, 9.68], ["Ti", 8.93, 10.08, 10.11], ["Ti", 0.8, 11.7, 1.14], ["Ti", 3.31, 6.02, 6.74], ["Ti", 4.56, 8.42, 11.31], ["Ti", 2.71, 9.62, 2.7], ["Ti", 3.28, 4.04, 2.08], ["Ti", 9.09, 7.15, 9.03], ["Ti", 8.01, 3.87, 11.19], ["Ti", 11.41, 8.26, 10.5], ["Ti", 7.55, 4.77, 4.98], ["Ti", 10.03, 10.96, 0.7], ["Ti", 9.2, 0.02, 5.62], ["Ti", 7.05, 7.36, 4.01], ["Ti", 5.29, 4.25, 6.79], ["Ti", 4.42, 2.07, 0.18], ["Ti", 0.05, 8.83, 1.63], ["Ti", 2.26, 0.8, 10.54], ["Ti", 8.7, 2.52, 3.77], ["Ti", 8.13, 5.5, 1.95], ["Ti", 5.49, 0.57, 2.51], ["Ti", 2.13, 4.28, 4.68], ["Ti", 4.79, 5.27, 4.31], ["Ti", 4.76, 9.22, 7.18], ["Ti", 5.5, 0.21, 10.13], ["Ti", 7.72, 1.76, 1.25], ["Ti", 0.96, 9.52, 8.4], ["Ti", 5.78, 2.32, 8.41], ["Ti", 11.0, 1.63, 11.15], ["Ti", 8.23, 0.99, 10.17], ["Ti", 9.19, 8.48, 5.41], ["Ti", 11.8, 11.11, 10.16], ["Ti", 3.61, 3.75, 9.69], ["Ti", 1.91, 9.46, 11.49], ["Ti", 0.6, 2.69, 9.03], ["Ti", 2.93, 2.96, 7.07], ["Ti", 7.11, 11.24, 7.77], ["Ti", 2.3, 9.57, 5.85], ["Ti", 10.27, 2.87, 6.24], ["Ti", 2.33, 6.56, 3.06], ["Ti", 4.36, 0.4, 7.25], ["Ti", 6.81, 10.04, 5.18], ["Ti", 1.67, 3.3, 11.67], ["Ti", 4.32, 8.03, 4.58], ["Ti", 3.99, 11.01, 0.48], ["Ti", 10.25, 6.92, 3.11], ["Ti", 8.22, 2.15, 7.62], ["Ti", 6.51, 8.95, 9.31], ["Ti", 6.92, 10.59, 0.12], ["Ti", 6.62, 6.87, 6.86], ["Ti", 5.49, 4.64, 0.05], ["Ti", 10.64, 0.95, 3.02], ["Ti", 9.97, 6.06, 11.59], ["Ti", 1.35, 0.34, 7.78], ["Ti", 10.38, 0.77, 8.33], ["Ti", 5.07, 6.4, 9.25], ["Ti", 3.5, 10.35, 9.48], ["Ti", 0.52, 1.39, 5.14], ["Ti", 10.35, 4.63, 9.04], ["Ti", 6.15, 3.47, 2.71], ["Ti", 8.44, 8.58, 1.82], ["Ti", 0.78, 2.88, 2.42], ["Ti", 0.34, 5.51, 1.4], ["Ti", 0.99, 11.09, 3.87], ["Ti", 5.25, 6.45, 2.0], ["Ti", 11.66, 7.21, 7.92], ["Ti", 4.32, 11.13, 4.58], ["Ti", 6.51, 1.24, 5.33], ["Ti", 11.59, 10.45, 6.1], ["Ti", 10.27, 10.06, 3.45], ["Ti", 5.72, 9.6, 2.64]]}, "run_times": ["melting and quenching, on the learned potential PET-MAD-XS, 3 runs (140 atoms): 1,499 to 1,521 s each on 4 vCPUs (AMD EPYC).", "relaxations with the learned potential PET-MAD, and not DFT, 3 runs (140 atoms): 42 to 64 s each on 4 vCPUs (AMD EPYC).", "PBEsol relaxation, in VASP, 5 runs (140 atoms): 447 to 4,398 s each on 32 vCPUs (AMD EPYC).", "r²SCAN single point with optical matrix elements, in VASP, 3 runs (140 atoms): 1,102 to 1,543 s each on 32 vCPUs (AMD EPYC, Intel Xeon).", "PBEsol single point with optical matrix elements, in VASP, 3 runs (140 atoms): 1,099 to 1,552 s each on 32 vCPUs (AMD EPYC).", "LDA single point with optical matrix elements, in VASP, 3 runs (140 atoms): 874 to 1,258 s each on 32 vCPUs (AMD EPYC)."]}